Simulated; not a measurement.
{"material": "amorphous In₀.₆Al₀.₄O₁.₅ on GaN", "family": "amorphous insulators on GaN and silicon carbide", "design": {"channel": "GaN", "host": "In", "guest": "Al", "share": 0.4, "nitrogen": 0}, "what": "one periodic stack of amorphous In₀.₆Al₀.₄O₁.₅ and GaN(0001), with two interfaces", "formula": "Al20Ga120In30H18N120O84", "method": "Quenched from the melt with the learned potential PET-MAD, and partly relaxed in r²SCAN with the channel's inner planes held. The barriers use this stack's line-up, HSE06 edges for the channel, and dielectric-dependent PBE0 edges for the vibrating glass. The channel is two mirrored halves, whose backs are capped with hydrogen and face each other across a gap.", "check_against_measurements": {"summary": "Barriers for holes were compared with 18 photoemission values from three groups, mostly of simple oxides on GaN. A change of insulator within one group's values was 0.63 eV off, against 1.03 eV for predicting no change, but among the metal oxides alone it was hardly better than predicting no change. Barriers for electrons failed the same check (1.6 eV off, no better than no change), and oxynitrides, the interface's own dipole and the other properties are unchecked.", "properties": {"barrier for holes": {"bar": "missed, with an error in a change of 0.63 eV, where 0.5 was allowed and predicting no change gives 1.03", "least_change_taken_as_resolved": "0.65 eV"}}, "failed": {"barrier for electrons": "an error in a change of 1.63 eV, against a bar of 0.50 and 1.60 for predicting no change"}}, "known_limit": "Against 12 measured cases on GaN and SiC, ten of this method's conduction edges were within about 0.8 eV, as often high as low. MgO's was about 3 eV too low, and that of an oxide of Al and Ti 1.5 eV too high. So a change in the barrier for electrons between insulators was no better than predicting none.", "caveats": ["By our own rule, a cell is partly crystallised if its cations' strongest Bragg peak is over half a perfect crystal's. Glassy ones have 0.15 to 0.4 of it, and some lie between.", "The hybrid's gaps of these glasses can miss those of real films by about 2 eV either way. Silica's is 9.9 eV against a measured 8.9 (Afanas'ev and Stesmans, 2000), and MgO's barriers on GaN are 2.3 eV for holes and 0.1 for electrons, against a measured 1.2 and 2.8 (Supardan and colleagues, 2019)."], "quench_ps": 13.8, "partly_crystallised": false, "strongest_bragg_peak_of_the_cations": 0.381, "barriers_ev": {"electrons": -0.575, "holes": 1.321}, "r2scan_gap_at_one_k_point_ev": 2.129, "largest_force_left_ev_angstrom": 0.128, "structure_from_learned_potential": {"lattice_angstrom": [[9.567, 5.524, 0.0], [-9.567, 5.524, 0.0], [0.0, 0.0, 46.411]], "sites_fractional": [["Ga", 0.003, 0.4981, 0.6045], ["Ga", 0.17, 0.8343, 0.6026], ["Ga", 0.0025, 0.0018, 0.6046], ["Ga", 0.1691, 0.3319, 0.6052], ["Ga", 0.3382, 0.6635, 0.6059], ["Ga", 0.338, 0.1685, 0.604], ["Ga", 0.5023, 0.4983, 0.605], ["Ga", 0.667, 0.8305, 0.6047], ["Ga", 0.5074, 0.9995, 0.6034], ["Ga", 0.6738, 0.3326, 0.6054], ["Ga", 0.837, 0.6671, 0.6039], ["Ga", 0.8368, 0.1653, 0.6042], ["N", 0.171, 0.6652, 0.5914], ["N", 0.3391, 0.0015, 0.5906], ["N", 0.1705, 0.1668, 0.5907], ["N", 0.3354, 0.4961, 0.5906], ["N", 0.5012, 0.8299, 0.5905], ["N", 0.5072, 0.3342, 0.5912], ["N", 0.6687, 0.6651, 0.5909], ["N", 0.8323, 0.9973, 0.5904], ["N", 0.6718, 0.1676, 0.5903], ["N", 0.8382, 0.501, 0.5906], ["N", 0.0024, 0.8349, 0.5903], ["N", 0.0035, 0.3325, 0.5907], ["Ga", 0.1675, 0.6659, 0.549], ["Ga", 0.3343, 0.0006, 0.5486], ["Ga", 0.167, 0.1669, 0.5488], ["Ga", 0.3334, 0.4993, 0.549], ["Ga", 0.4999, 0.8323, 0.5487], ["Ga", 0.5014, 0.3339, 0.549], ["Ga", 0.6666, 0.6664, 0.5489], ["Ga", 0.8328, 0.9995, 0.5487], ["Ga", 0.6676, 0.1673, 0.5486], ["Ga", 0.8339, 0.5, 0.5488], ["Ga", 0.9999, 0.8338, 0.5485], ["Ga", 0.0006, 0.3332, 0.5488], ["N", 0.0, 0.5, 0.5348], ["N", 0.1667, 0.8333, 0.5348], ["N", 0.0, 0.0, 0.5348], ["N", 0.1667, 0.3333, 0.5348], ["N", 0.3333, 0.6667, 0.5348], ["N", 0.3333, 0.1667, 0.5348], ["N", 0.5, 0.5, 0.5348], ["N", 0.6667, 0.8333, 0.5348], ["N", 0.5, 0.0, 0.5348], ["N", 0.6667, 0.3333, 0.5348], ["N", 0.8333, 0.6667, 0.5348], ["N", 0.8333, 0.1667, 0.5348], ["Ga", 0.0, 0.5, 0.4926], ["Ga", 0.1667, 0.8333, 0.4926], ["Ga", 0.0, 0.0, 0.4926], ["Ga", 0.1667, 0.3333, 0.4926], ["Ga", 0.3333, 0.6667, 0.4926], ["Ga", 0.3333, 0.1667, 0.4926], ["Ga", 0.5, 0.5, 0.4926], ["Ga", 0.6667, 0.8333, 0.4926], ["Ga", 0.5, 0.0, 0.4926], ["Ga", 0.6667, 0.3333, 0.4926], ["Ga", 0.8333, 0.6667, 0.4926], ["Ga", 0.8333, 0.1667, 0.4926], ["N", 0.1667, 0.6667, 0.4788], ["N", 0.3333, 1.0, 0.4788], ["N", 0.1667, 0.1667, 0.4788], ["N", 0.3333, 0.5, 0.4788], ["N", 0.5, 0.8333, 0.4788], ["N", 0.5, 0.3333, 0.4788], ["N", 0.6667, 0.6667, 0.4788], ["N", 0.8333, 1.0, 0.4788], ["N", 0.6667, 0.1667, 0.4788], ["N", 0.8333, 0.5, 0.4788], ["N", 0.0, 0.8333, 0.4788], ["N", 1.0, 0.3333, 0.4788], ["Ga", 0.1667, 0.6667, 0.4367], ["Ga", 0.3333, 1.0, 0.4367], ["Ga", 0.1667, 0.1667, 0.4367], ["Ga", 0.3333, 0.5, 0.4367], ["Ga", 0.5, 0.8333, 0.4367], ["Ga", 0.5, 0.3333, 0.4367], ["Ga", 0.6667, 0.6667, 0.4367], ["Ga", 0.8333, 1.0, 0.4367], ["Ga", 0.6667, 0.1667, 0.4367], ["Ga", 0.8333, 0.5, 0.4367], ["Ga", 0.0, 0.8333, 0.4367], ["Ga", 1.0, 0.3333, 0.4367], ["N", 0.0, 0.5, 0.4229], ["N", 0.1667, 0.8333, 0.4229], ["N", 0.0, 0.0, 0.4229], ["N", 0.1667, 0.3333, 0.4229], ["N", 0.3333, 0.6667, 0.4229], ["N", 0.3333, 0.1667, 0.4229], ["N", 0.5, 0.5, 0.4229], ["N", 0.6667, 0.8333, 0.4229], ["N", 0.5, 0.0, 0.4229], ["N", 0.6667, 0.3333, 0.4229], ["N", 0.8333, 0.6667, 0.4229], ["N", 0.8333, 0.1667, 0.4229], ["Ga", 0.0, 0.5, 0.3807], ["Ga", 0.1667, 0.8333, 0.3807], ["Ga", 0.0, 0.0, 0.3807], ["Ga", 0.1667, 0.3333, 0.3807], ["Ga", 0.3333, 0.6667, 0.3807], ["Ga", 0.3333, 0.1667, 0.3807], ["Ga", 0.5, 0.5, 0.3807], ["Ga", 0.6667, 0.8333, 0.3807], ["Ga", 0.5, 0.0, 0.3807], ["Ga", 0.6667, 0.3333, 0.3807], ["Ga", 0.8333, 0.6667, 0.3807], ["Ga", 0.8333, 0.1667, 0.3807], ["N", 0.1667, 0.6667, 0.3669], ["N", 0.3333, 1.0, 0.3669], ["N", 0.1667, 0.1667, 0.3669], ["N", 0.3333, 0.5, 0.3669], ["N", 0.5, 0.8333, 0.3669], ["N", 0.5, 0.3333, 0.3669], ["N", 0.6667, 0.6667, 0.3669], ["N", 0.8333, 1.0, 0.3669], ["N", 0.6667, 0.1667, 0.3669], ["N", 0.8333, 0.5, 0.3669], ["N", 0.0, 0.8333, 0.3669], ["N", 1.0, 0.3333, 0.3669], ["H", 0.3333, 1.0, 0.3449], ["H", 0.1667, 0.1667, 0.3449], ["H", 0.3333, 0.5, 0.3449], ["H", 0.5, 0.8333, 0.3449], ["H", 0.6667, 0.6667, 0.3449], ["H", 0.6667, 0.1667, 0.3449], ["H", 0.8333, 0.5, 0.3449], ["H", 0.0, 0.8333, 0.3449], ["H", 1.0, 0.3333, 0.3449], ["Ga", 0.0036, 0.4993, 0.0007], ["Ga", 0.1679, 0.838, 0.9999], ["Ga", 0.9984, 0.9991, 0.9996], ["Ga", 0.1668, 0.3325, 0.9992], ["Ga", 0.3396, 0.6682, 0.9998], ["Ga", 0.341, 0.1708, 0.0005], ["Ga", 0.5046, 0.4998, 0.9994], ["Ga", 0.6723, 0.8365, 0.0], ["Ga", 0.5026, 0.0013, 0.9985], ["Ga", 0.6754, 0.3367, 0.0], ["Ga", 0.8359, 0.6626, 0.0], ["Ga", 0.8397, 0.1692, 0.0013], ["N", 0.172, 0.6709, 0.0124], ["N", 0.3358, 0.0012, 0.0137], ["N", 0.1692, 0.1657, 0.0126], ["N", 0.337, 0.4998, 0.0131], ["N", 0.5032, 0.8348, 0.0135], ["N", 0.5075, 0.3368, 0.0143], ["N", 0.6695, 0.6668, 0.013], ["N", 0.8363, 0.0011, 0.0151], ["N", 0.6695, 0.1672, 0.0131], ["N", 0.8387, 0.4999, 0.015], ["N", 0.001, 0.834, 0.0141], ["N", 0.0052, 0.3358, 0.0152], ["Ga", 0.1675, 0.6674, 0.0554], ["Ga", 0.3338, 0.0, 0.0556], ["Ga", 0.1667, 0.1664, 0.0552], ["Ga", 0.3339, 0.4997, 0.0554], ["Ga", 0.5006, 0.8338, 0.0555], ["Ga", 0.5013, 0.3341, 0.056], ["Ga", 0.6671, 0.6667, 0.0554], ["Ga", 0.8338, 0.9999, 0.0563], ["Ga", 0.6668, 0.1666, 0.0554], ["Ga", 0.8339, 0.4999, 0.0563], ["Ga", 0.0, 0.8335, 0.0558], ["Ga", 0.0008, 0.3337, 0.0563], ["N", 0.0, 0.5, 0.0698], ["N", 0.1667, 0.8333, 0.0698], ["N", 0.0, 0.0, 0.0698], ["N", 0.1667, 0.3333, 0.0698], ["N", 0.3333, 0.6667, 0.0698], ["N", 0.3333, 0.1667, 0.0698], ["N", 0.5, 0.5, 0.0698], ["N", 0.6667, 0.8333, 0.0698], ["N", 0.5, 0.0, 0.0698], ["N", 0.6667, 0.3333, 0.0698], ["N", 0.8333, 0.6667, 0.0698], ["N", 0.8333, 0.1667, 0.0698], ["Ga", 0.0, 0.5, 0.1119], ["Ga", 0.1667, 0.8333, 0.1119], ["Ga", 0.0, 0.0, 0.1119], ["Ga", 0.1667, 0.3333, 0.1119], ["Ga", 0.3333, 0.6667, 0.1119], ["Ga", 0.3333, 0.1667, 0.1119], ["Ga", 0.5, 0.5, 0.1119], ["Ga", 0.6667, 0.8333, 0.1119], ["Ga", 0.5, 0.0, 0.1119], ["Ga", 0.6667, 0.3333, 0.1119], ["Ga", 0.8333, 0.6667, 0.1119], ["Ga", 0.8333, 0.1667, 0.1119], ["N", 0.1667, 0.6667, 0.1257], ["N", 0.3333, 1.0, 0.1257], ["N", 0.1667, 0.1667, 0.1257], ["N", 0.3333, 0.5, 0.1257], ["N", 0.5, 0.8333, 0.1257], ["N", 0.5, 0.3333, 0.1257], ["N", 0.6667, 0.6667, 0.1257], ["N", 0.8333, 1.0, 0.1257], ["N", 0.6667, 0.1667, 0.1257], ["N", 0.8333, 0.5, 0.1257], ["N", 0.0, 0.8333, 0.1257], ["N", 1.0, 0.3333, 0.1257], ["Ga", 0.1667, 0.6667, 0.1679], ["Ga", 0.3333, 1.0, 0.1679], ["Ga", 0.1667, 0.1667, 0.1679], ["Ga", 0.3333, 0.5, 0.1679], ["Ga", 0.5, 0.8333, 0.1679], ["Ga", 0.5, 0.3333, 0.1679], ["Ga", 0.6667, 0.6667, 0.1679], ["Ga", 0.8333, 1.0, 0.1679], ["Ga", 0.6667, 0.1667, 0.1679], ["Ga", 0.8333, 0.5, 0.1679], ["Ga", 0.0, 0.8333, 0.1679], ["Ga", 1.0, 0.3333, 0.1679], ["N", 0.0, 0.5, 0.1817], ["N", 0.1667, 0.8333, 0.1817], ["N", 0.0, 0.0, 0.1817], ["N", 0.1667, 0.3333, 0.1817], ["N", 0.3333, 0.6667, 0.1817], ["N", 0.3333, 0.1667, 0.1817], ["N", 0.5, 0.5, 0.1817], ["N", 0.6667, 0.8333, 0.1817], ["N", 0.5, 0.0, 0.1817], ["N", 0.6667, 0.3333, 0.1817], ["N", 0.8333, 0.6667, 0.1817], ["N", 0.8333, 0.1667, 0.1817], ["Ga", 0.0, 0.5, 0.2238], ["Ga", 0.1667, 0.8333, 0.2238], ["Ga", 0.0, 0.0, 0.2238], ["Ga", 0.1667, 0.3333, 0.2238], ["Ga", 0.3333, 0.6667, 0.2238], ["Ga", 0.3333, 0.1667, 0.2238], ["Ga", 0.5, 0.5, 0.2238], ["Ga", 0.6667, 0.8333, 0.2238], ["Ga", 0.5, 0.0, 0.2238], ["Ga", 0.6667, 0.3333, 0.2238], ["Ga", 0.8333, 0.6667, 0.2238], ["Ga", 0.8333, 0.1667, 0.2238], ["N", 0.1667, 0.6667, 0.2376], ["N", 0.3333, 1.0, 0.2376], ["N", 0.1667, 0.1667, 0.2376], ["N", 0.3333, 0.5, 0.2376], ["N", 0.5, 0.8333, 0.2376], ["N", 0.5, 0.3333, 0.2376], ["N", 0.6667, 0.6667, 0.2376], ["N", 0.8333, 1.0, 0.2376], ["N", 0.6667, 0.1667, 0.2376], ["N", 0.8333, 0.5, 0.2376], ["N", 0.0, 0.8333, 0.2376], ["N", 1.0, 0.3333, 0.2376], ["H", 0.3333, 1.0, 0.2596], ["H", 0.1667, 0.1667, 0.2596], ["H", 0.3333, 0.5, 0.2596], ["H", 0.5, 0.8333, 0.2596], ["H", 0.6667, 0.6667, 0.2596], ["H", 0.6667, 0.1667, 0.2596], ["H", 0.8333, 0.5, 0.2596], ["H", 0.0, 0.8333, 0.2596], ["H", 1.0, 0.3333, 0.2596], ["In", 0.4065, 0.3759, 0.8215], ["O", 0.4007, 0.9831, 0.7024], ["O", 0.6854, 0.8636, 0.9611], ["O", 0.3977, 0.4382, 0.8964], ["In", 0.3316, 0.314, 0.6723], ["Al", 0.641, 0.3868, 0.8839], ["Al", 0.904, 0.666, 0.8945], ["O", 0.8427, 0.6713, 0.644], ["O", 0.7291, 0.0753, 0.7563], ["In", 0.8375, 0.8387, 0.6682], ["O", 0.0662, 0.4347, 0.7418], ["O", 0.0805, 0.7811, 0.8133], ["O", 0.5048, 0.3364, 0.6993], ["O", 0.6507, 0.6544, 0.6897], ["O", 0.1978, 0.6396, 0.8597], ["In", 0.1917, 0.4514, 0.8698], ["O", 0.6965, 0.5647, 0.7482], ["Al", 0.5319, 0.3413, 0.9457], ["In", 0.6692, 0.4849, 0.6695], ["In", 0.5574, 0.1943, 0.7196], ["O", 0.0112, 0.3829, 0.844], ["O", 0.8581, 0.4314, 0.8087], ["O", 0.2718, 0.0343, 0.8035], ["O", 0.3323, 0.8421, 0.9154], ["O", 0.1562, 0.4636, 0.9147], ["O", 0.0542, 0.9865, 0.8482], ["O", 0.9018, 0.6601, 0.8575], ["O", 0.9622, 0.9615, 0.9599], ["O", 0.8445, 0.1767, 0.6442], ["Al", 0.1739, 0.9371, 0.8341], ["O", 0.7093, 0.9902, 0.9151], ["O", 0.2067, 0.2604, 0.8039], ["O", 0.9832, 0.0163, 0.6431], ["O", 0.0051, 0.6311, 0.9173], ["In", 0.5079, 0.1186, 0.8442], ["O", 0.0359, 0.6782, 0.7529], ["O", 0.9345, 0.857, 0.7522], ["O", 0.5239, 0.8846, 0.7997], ["O", 0.9432, 0.2267, 0.7977], ["O", 0.5054, 0.2841, 0.9093], ["Al", 0.8689, 0.0797, 0.7746], ["O", 0.3877, 0.5311, 0.8429], ["O", 0.8706, 0.3305, 0.9193], ["O", 0.2444, 0.0969, 0.9067], ["O", 0.1387, 0.1713, 0.6899], ["In", 0.1491, 0.3557, 0.7726], ["O", 0.0004, 0.4902, 0.645], ["O", 0.486, 0.9908, 0.9593], ["O", 0.4646, 0.698, 0.8965], ["O", 0.5857, 0.7426, 0.753], ["In", 0.043, 0.1633, 0.8329], ["O", 0.1627, 0.3395, 0.9599], ["O", 0.3128, 0.7377, 0.7432], ["O", 0.6918, 0.2754, 0.8666], ["Al", 0.0076, 0.3113, 0.9379], ["O", 0.3518, 0.6369, 0.6444], ["O", 0.8419, 0.121, 0.8491], ["O", 0.1526, 0.8543, 0.9591], ["O", 0.7082, 0.3449, 0.6447], ["O", 0.3506, 0.6642, 0.9587], ["In", 0.1789, 0.4992, 0.6724], ["O", 0.4887, 0.3099, 0.7882], ["In", 0.7093, 0.4266, 0.7808], ["In", 0.0257, 0.6812, 0.6675], ["O", 0.3649, 0.4865, 0.7637], ["In", 0.3394, 0.4839, 0.9357], ["Al", 0.5018, 0.6605, 0.6673], ["Al", 0.5932, 0.0477, 0.7801], ["O", 0.8784, 0.171, 0.9632], ["Al", 0.8446, 0.3264, 0.6645], ["O", 0.3879, 0.191, 0.9619], ["O", 0.5166, 0.0016, 0.6428], ["O", 0.3512, 0.174, 0.6439], ["Al", 0.1422, 0.6055, 0.7541], ["In", 0.115, 0.8737, 0.773], ["O", 0.1763, 0.2492, 0.8702], ["In", 0.0463, 0.0379, 0.8924], ["In", 0.8759, 0.2629, 0.728], ["O", 0.7203, 0.6039, 0.806], ["O", 0.2261, 0.0642, 0.7487], ["O", 0.3086, 0.9504, 0.8558], ["In", 0.8796, 0.6544, 0.7251], ["O", 0.4799, 0.0871, 0.7606], ["O", 0.5003, 0.8001, 0.6909], ["O", 0.6614, 0.1593, 0.811], ["In", 0.5114, 0.5551, 0.7284], ["Al", 0.344, 0.2576, 0.8872], ["O", 0.9854, 0.3186, 0.6863], ["O", 0.7381, 0.3324, 0.744], ["In", 0.1776, 0.6514, 0.9348], ["Al", 0.7507, 0.6459, 0.8425], ["In", 0.7764, 0.1652, 0.8902], ["O", 0.1887, 0.5811, 0.7902], ["O", 0.856, 0.5143, 0.6911], ["Al", 0.8488, 0.2753, 0.824], ["O", 0.7573, 0.5098, 0.9089], ["Al", 0.8561, 0.4741, 0.9373], ["Al", 0.998, 0.1637, 0.6663], ["O", 0.9695, 0.1442, 0.9162], ["O", 0.4994, 0.4758, 0.9589], ["In", 0.3472, 0.0022, 0.6613], ["O", 0.5672, 0.9772, 0.8627], ["O", 0.1719, 0.8444, 0.6422], ["O", 0.7148, 0.1936, 0.6926], ["O", 0.6917, 0.3672, 0.9601], ["In", 0.4104, 0.6921, 0.7786], ["O", 0.1574, 0.3186, 0.6454], ["O", 0.6523, 0.8139, 0.645], ["O", 0.3666, 0.5094, 0.692], ["In", 0.5224, 0.8472, 0.9337], ["Al", 0.8363, 0.0161, 0.9431], ["In", 0.3718, 0.8113, 0.8725], ["O", 0.8543, 0.0193, 0.6895], ["Al", 0.98, 0.8181, 0.9467], ["In", 0.3324, 0.0155, 0.9355], ["O", 0.5045, 0.4969, 0.6452], ["Al", 0.3572, 0.8023, 0.7077], ["O", 0.821, 0.9417, 0.7992], ["O", 0.4205, 0.2475, 0.8537], ["In", 0.0504, 0.0283, 0.7222], ["In", 0.0492, 0.5862, 0.8269], ["In", 0.6595, 0.9936, 0.6728], ["O", 0.8655, 0.6547, 0.9615], ["In", 0.6783, 0.9223, 0.834], ["Al", 0.3642, 0.1412, 0.7748], ["O", 0.9996, 0.1572, 0.7478], ["O", 0.0029, 0.4842, 0.961], ["O", 0.1938, 0.6829, 0.6908], ["O", 0.615, 0.5074, 0.8627], ["O", 0.9866, 0.8241, 0.6958], ["O", 0.6709, 0.7477, 0.8526], ["Al", 0.5125, 0.5966, 0.8726], ["O", 0.9438, 0.8312, 0.9096], ["In", 0.7472, 0.7522, 0.7757]]}, "structure_after_r2scan": {"lattice_angstrom": [[9.567, 5.524, 0.0], [-9.567, 5.524, 0.0], [0.0, 0.0, 46.411]], "sites_fractional": [["Ga", 0.9987, 0.498, 0.6045], ["Ga", 0.1655, 0.8336, 0.6027], ["Ga", 0.9982, 0.0019, 0.6048], ["Ga", 0.1647, 0.3319, 0.6051], ["Ga", 0.3338, 0.6633, 0.6057], ["Ga", 0.3336, 0.1684, 0.6039], ["Ga", 0.4979, 0.4981, 0.605], ["Ga", 0.6624, 0.8304, 0.6047], ["Ga", 0.5029, 0.9995, 0.6036], ["Ga", 0.6697, 0.3327, 0.6052], ["Ga", 0.8325, 0.6668, 0.6037], ["Ga", 0.8322, 0.1648, 0.6042], ["N", 0.167, 0.665, 0.5915], ["N", 0.3348, 0.0011, 0.5908], ["N", 0.1663, 0.1668, 0.5908], ["N", 0.3315, 0.496, 0.5907], ["N", 0.4972, 0.8302, 0.5906], ["N", 0.5032, 0.334, 0.5913], ["N", 0.6644, 0.665, 0.591], ["N", 0.8282, 0.997, 0.5905], ["N", 0.6676, 0.1673, 0.5904], ["N", 0.8343, 0.501, 0.5906], ["N", 0.9984, 0.835, 0.5905], ["N", 0.9993, 0.3324, 0.5907], ["Ga", 0.1671, 0.6659, 0.549], ["Ga", 0.334, 0.0006, 0.5486], ["Ga", 0.1665, 0.1669, 0.5488], ["Ga", 0.333, 0.4992, 0.5489], ["Ga", 0.4997, 0.8325, 0.5487], ["Ga", 0.5011, 0.3339, 0.549], ["Ga", 0.6662, 0.6665, 0.5488], ["Ga", 0.8324, 0.9995, 0.5487], ["Ga", 0.6672, 0.1672, 0.5486], ["Ga", 0.8336, 0.5001, 0.5487], ["Ga", 0.9995, 0.8339, 0.5485], ["Ga", 0.0003, 0.3332, 0.5487], ["N", 0.0, 0.5, 0.5348], ["N", 0.1667, 0.8333, 0.5348], ["N", 0.0, 0.0, 0.5348], ["N", 0.1667, 0.3333, 0.5348], ["N", 0.3333, 0.6667, 0.5348], ["N", 0.3333, 0.1667, 0.5348], ["N", 0.5, 0.5, 0.5348], ["N", 0.6667, 0.8333, 0.5348], ["N", 0.5, 0.0, 0.5348], ["N", 0.6667, 0.3333, 0.5348], ["N", 0.8333, 0.6667, 0.5348], ["N", 0.8333, 0.1667, 0.5348], ["Ga", 0.0, 0.5, 0.4926], ["Ga", 0.1667, 0.8333, 0.4926], ["Ga", 0.0, 0.0, 0.4926], ["Ga", 0.1667, 0.3333, 0.4926], ["Ga", 0.3333, 0.6667, 0.4926], ["Ga", 0.3333, 0.1667, 0.4926], ["Ga", 0.5, 0.5, 0.4926], ["Ga", 0.6667, 0.8333, 0.4926], ["Ga", 0.5, 0.0, 0.4926], ["Ga", 0.6667, 0.3333, 0.4926], ["Ga", 0.8333, 0.6667, 0.4926], ["Ga", 0.8333, 0.1667, 0.4926], ["N", 0.1667, 0.6667, 0.4788], ["N", 0.3333, 1.0, 0.4788], ["N", 0.1667, 0.1667, 0.4788], ["N", 0.3333, 0.5, 0.4788], ["N", 0.5, 0.8333, 0.4788], ["N", 0.5, 0.3333, 0.4788], ["N", 0.6667, 0.6667, 0.4788], ["N", 0.8333, 1.0, 0.4788], ["N", 0.6667, 0.1667, 0.4788], ["N", 0.8333, 0.5, 0.4788], ["N", 0.0, 0.8333, 0.4788], ["N", 1.0, 0.3333, 0.4788], ["Ga", 0.1667, 0.6667, 0.4367], ["Ga", 0.3333, 1.0, 0.4367], ["Ga", 0.1667, 0.1667, 0.4367], ["Ga", 0.3333, 0.5, 0.4367], ["Ga", 0.5, 0.8333, 0.4367], ["Ga", 0.5, 0.3333, 0.4367], ["Ga", 0.6667, 0.6667, 0.4367], ["Ga", 0.8333, 1.0, 0.4367], ["Ga", 0.6667, 0.1667, 0.4367], ["Ga", 0.8333, 0.5, 0.4367], ["Ga", 0.0, 0.8333, 0.4367], ["Ga", 1.0, 0.3333, 0.4367], ["N", 0.0, 0.5, 0.4229], ["N", 0.1667, 0.8333, 0.4229], ["N", 0.0, 0.0, 0.4229], ["N", 0.1667, 0.3333, 0.4229], ["N", 0.3333, 0.6667, 0.4229], ["N", 0.3333, 0.1667, 0.4229], ["N", 0.5, 0.5, 0.4229], ["N", 0.6667, 0.8333, 0.4229], ["N", 0.5, 0.0, 0.4229], ["N", 0.6667, 0.3333, 0.4229], ["N", 0.8333, 0.6667, 0.4229], ["N", 0.8333, 0.1667, 0.4229], ["Ga", 0.0, 0.5, 0.3807], ["Ga", 0.1667, 0.8333, 0.3807], ["Ga", 0.0, 0.0, 0.3807], ["Ga", 0.1667, 0.3333, 0.3807], ["Ga", 0.3333, 0.6667, 0.3807], ["Ga", 0.3333, 0.1667, 0.3807], ["Ga", 0.5, 0.5, 0.3807], ["Ga", 0.6667, 0.8333, 0.3807], ["Ga", 0.5, 0.0, 0.3807], ["Ga", 0.6667, 0.3333, 0.3807], ["Ga", 0.8333, 0.6667, 0.3807], ["Ga", 0.8333, 0.1667, 0.3807], ["N", 0.1667, 0.6667, 0.3669], ["N", 0.3333, 1.0, 0.3669], ["N", 0.1667, 0.1667, 0.3669], ["N", 0.3333, 0.5, 0.3669], ["N", 0.5, 0.8333, 0.3669], ["N", 0.5, 0.3333, 0.3669], ["N", 0.6667, 0.6667, 0.3669], ["N", 0.8333, 1.0, 0.3669], ["N", 0.6667, 0.1667, 0.3669], ["N", 0.8333, 0.5, 0.3669], ["N", 0.0, 0.8333, 0.3669], ["N", 1.0, 0.3333, 0.3669], ["H", 0.3333, 1.0, 0.3449], ["H", 0.1667, 0.1667, 0.3449], ["H", 0.3333, 0.5, 0.3449], ["H", 0.5, 0.8333, 0.3449], ["H", 0.6667, 0.6667, 0.3449], ["H", 0.6667, 0.1667, 0.3449], ["H", 0.8333, 0.5, 0.3449], ["H", 0.0, 0.8333, 0.3449], ["H", 1.0, 0.3333, 0.3449], ["Ga", 0.0001, 0.4985, 0.0009], ["Ga", 0.1647, 0.8381, 0.0001], ["Ga", 0.9949, 0.9988, 0.9998], ["Ga", 0.1635, 0.3321, 0.9995], ["Ga", 0.3365, 0.668, 1.0], ["Ga", 0.338, 0.1705, 0.0007], ["Ga", 0.5011, 0.4996, 0.9995], ["Ga", 0.6689, 0.8367, 0.9999], ["Ga", 0.499, 0.0007, 0.9986], ["Ga", 0.6716, 0.3363, 0.0], ["Ga", 0.8328, 0.6622, 0.0002], ["Ga", 0.8363, 0.1689, 0.0017], ["N", 0.1688, 0.6705, 0.0123], ["N", 0.333, 0.001, 0.0137], ["N", 0.1663, 0.1654, 0.0125], ["N", 0.3341, 0.4997, 0.013], ["N", 0.5003, 0.8346, 0.0135], ["N", 0.5046, 0.3367, 0.0143], ["N", 0.6667, 0.6669, 0.0128], ["N", 0.8334, 0.0008, 0.0151], ["N", 0.6662, 0.1669, 0.013], ["N", 0.8354, 0.4993, 0.0149], ["N", 0.9979, 0.8337, 0.0141], ["N", 0.0024, 0.3355, 0.0153], ["Ga", 0.1671, 0.6674, 0.0554], ["Ga", 0.3336, 0.0, 0.0557], ["Ga", 0.1663, 0.1663, 0.0553], ["Ga", 0.3336, 0.4998, 0.0555], ["Ga", 0.5004, 0.8339, 0.0555], ["Ga", 0.5011, 0.3342, 0.056], ["Ga", 0.6667, 0.6668, 0.0553], ["Ga", 0.8335, 0.9999, 0.0563], ["Ga", 0.6663, 0.1666, 0.0555], ["Ga", 0.8335, 0.4998, 0.0563], ["Ga", 0.9997, 0.8336, 0.0559], ["Ga", 0.0006, 0.3337, 0.0565], ["N", 0.0, 0.5, 0.0698], ["N", 0.1667, 0.8333, 0.0698], ["N", 0.0, 0.0, 0.0698], ["N", 0.1667, 0.3333, 0.0698], ["N", 0.3333, 0.6667, 0.0698], ["N", 0.3333, 0.1667, 0.0698], ["N", 0.5, 0.5, 0.0698], ["N", 0.6667, 0.8333, 0.0698], ["N", 0.5, 0.0, 0.0698], ["N", 0.6667, 0.3333, 0.0698], ["N", 0.8333, 0.6667, 0.0698], ["N", 0.8333, 0.1667, 0.0698], ["Ga", 0.0, 0.5, 0.1119], ["Ga", 0.1667, 0.8333, 0.1119], ["Ga", 0.0, 0.0, 0.1119], ["Ga", 0.1667, 0.3333, 0.1119], ["Ga", 0.3333, 0.6667, 0.1119], ["Ga", 0.3333, 0.1667, 0.1119], ["Ga", 0.5, 0.5, 0.1119], ["Ga", 0.6667, 0.8333, 0.1119], ["Ga", 0.5, 0.0, 0.1119], ["Ga", 0.6667, 0.3333, 0.1119], ["Ga", 0.8333, 0.6667, 0.1119], ["Ga", 0.8333, 0.1667, 0.1119], ["N", 0.1667, 0.6667, 0.1257], ["N", 0.3333, 1.0, 0.1257], ["N", 0.1667, 0.1667, 0.1257], ["N", 0.3333, 0.5, 0.1257], ["N", 0.5, 0.8333, 0.1257], ["N", 0.5, 0.3333, 0.1257], ["N", 0.6667, 0.6667, 0.1257], ["N", 0.8333, 1.0, 0.1257], ["N", 0.6667, 0.1667, 0.1257], ["N", 0.8333, 0.5, 0.1257], ["N", 0.0, 0.8333, 0.1257], ["N", 1.0, 0.3333, 0.1257], ["Ga", 0.1667, 0.6667, 0.1679], ["Ga", 0.3333, 1.0, 0.1679], ["Ga", 0.1667, 0.1667, 0.1679], ["Ga", 0.3333, 0.5, 0.1679], ["Ga", 0.5, 0.8333, 0.1679], ["Ga", 0.5, 0.3333, 0.1679], ["Ga", 0.6667, 0.6667, 0.1679], ["Ga", 0.8333, 1.0, 0.1679], ["Ga", 0.6667, 0.1667, 0.1679], ["Ga", 0.8333, 0.5, 0.1679], ["Ga", 0.0, 0.8333, 0.1679], ["Ga", 1.0, 0.3333, 0.1679], ["N", 0.0, 0.5, 0.1817], ["N", 0.1667, 0.8333, 0.1817], ["N", 0.0, 0.0, 0.1817], ["N", 0.1667, 0.3333, 0.1817], ["N", 0.3333, 0.6667, 0.1817], ["N", 0.3333, 0.1667, 0.1817], ["N", 0.5, 0.5, 0.1817], ["N", 0.6667, 0.8333, 0.1817], ["N", 0.5, 0.0, 0.1817], ["N", 0.6667, 0.3333, 0.1817], ["N", 0.8333, 0.6667, 0.1817], ["N", 0.8333, 0.1667, 0.1817], ["Ga", 0.0, 0.5, 0.2238], ["Ga", 0.1667, 0.8333, 0.2238], ["Ga", 0.0, 0.0, 0.2238], ["Ga", 0.1667, 0.3333, 0.2238], ["Ga", 0.3333, 0.6667, 0.2238], ["Ga", 0.3333, 0.1667, 0.2238], ["Ga", 0.5, 0.5, 0.2238], ["Ga", 0.6667, 0.8333, 0.2238], ["Ga", 0.5, 0.0, 0.2238], ["Ga", 0.6667, 0.3333, 0.2238], ["Ga", 0.8333, 0.6667, 0.2238], ["Ga", 0.8333, 0.1667, 0.2238], ["N", 0.1667, 0.6667, 0.2376], ["N", 0.3333, 1.0, 0.2376], ["N", 0.1667, 0.1667, 0.2376], ["N", 0.3333, 0.5, 0.2376], ["N", 0.5, 0.8333, 0.2376], ["N", 0.5, 0.3333, 0.2376], ["N", 0.6667, 0.6667, 0.2376], ["N", 0.8333, 1.0, 0.2376], ["N", 0.6667, 0.1667, 0.2376], ["N", 0.8333, 0.5, 0.2376], ["N", 0.0, 0.8333, 0.2376], ["N", 1.0, 0.3333, 0.2376], ["H", 0.3333, 1.0, 0.2596], ["H", 0.1667, 0.1667, 0.2596], ["H", 0.3333, 0.5, 0.2596], ["H", 0.5, 0.8333, 0.2596], ["H", 0.6667, 0.6667, 0.2596], ["H", 0.6667, 0.1667, 0.2596], ["H", 0.8333, 0.5, 0.2596], ["H", 0.0, 0.8333, 0.2596], ["H", 1.0, 0.3333, 0.2596], ["In", 0.3869, 0.3752, 0.8212], ["O", 0.3912, 0.9824, 0.7025], ["O", 0.6784, 0.8659, 0.961], ["O", 0.3852, 0.4381, 0.8965], ["In", 0.32, 0.3125, 0.6724], ["Al", 0.6321, 0.3895, 0.8839], ["Al", 0.8948, 0.6671, 0.8946], ["O", 0.8333, 0.6706, 0.644], ["O", 0.7082, 0.076, 0.7568], ["In", 0.8274, 0.8382, 0.668], ["O", 0.0501, 0.438, 0.7416], ["O", 0.0636, 0.7816, 0.8129], ["O", 0.4923, 0.3327, 0.6989], ["O", 0.6403, 0.6537, 0.6902], ["O", 0.182, 0.6388, 0.8591], ["In", 0.1744, 0.4511, 0.8699], ["O", 0.6788, 0.5659, 0.7487], ["Al", 0.5238, 0.341, 0.9456], ["In", 0.6581, 0.4832, 0.6696], ["In", 0.5441, 0.1927, 0.7199], ["O", 0.9891, 0.3826, 0.8454], ["O", 0.8377, 0.4321, 0.8093], ["O", 0.2529, 0.0363, 0.8036], ["O", 0.3218, 0.8436, 0.9153], ["O", 0.1466, 0.4649, 0.915], ["O", 0.0355, 0.9855, 0.8483], ["O", 0.8879, 0.6608, 0.8575], ["O", 0.9542, 0.9614, 0.9601], ["O", 0.8358, 0.1756, 0.6442], ["Al", 0.1555, 0.9369, 0.834], ["O", 0.7004, 0.9928, 0.9151], ["O", 0.186, 0.2621, 0.8043], ["O", 0.9746, 0.0167, 0.6432], ["O", 0.9974, 0.6325, 0.9172], ["In", 0.49, 0.118, 0.8447], ["O", 0.0189, 0.6809, 0.7524], ["O", 0.9147, 0.8577, 0.7521], ["O", 0.5043, 0.8849, 0.8003], ["O", 0.923, 0.2291, 0.7983], ["O", 0.4961, 0.2849, 0.909], ["Al", 0.8489, 0.0828, 0.7751], ["O", 0.372, 0.5312, 0.8431], ["O", 0.8615, 0.3325, 0.9195], ["O", 0.2336, 0.1002, 0.9071], ["O", 0.1269, 0.1733, 0.6904], ["In", 0.1298, 0.3593, 0.7732], ["O", 0.9912, 0.4899, 0.6452], ["O", 0.4761, 0.9883, 0.9594], ["O", 0.4507, 0.6984, 0.8965], ["O", 0.568, 0.7443, 0.7533], ["In", 0.0233, 0.1627, 0.8332], ["O", 0.1544, 0.34, 0.9602], ["O", 0.2973, 0.7391, 0.7434], ["O", 0.6795, 0.2764, 0.8662], ["Al", 0.9985, 0.3136, 0.9385], ["O", 0.3429, 0.6364, 0.6444], ["O", 0.8231, 0.1201, 0.8493], ["O", 0.1453, 0.8544, 0.9593], ["O", 0.6996, 0.3442, 0.6448], ["O", 0.3441, 0.6647, 0.9587], ["In", 0.1686, 0.4987, 0.6722], ["O", 0.469, 0.3116, 0.7877], ["In", 0.6903, 0.4261, 0.781], ["In", 0.0141, 0.6803, 0.6678], ["O", 0.3462, 0.4876, 0.7638], ["In", 0.33, 0.4838, 0.9359], ["Al", 0.4916, 0.6597, 0.6674], ["Al", 0.5721, 0.0477, 0.7805], ["O", 0.8702, 0.1721, 0.9634], ["Al", 0.8343, 0.3241, 0.6643], ["O", 0.3814, 0.1908, 0.9619], ["O", 0.5077, 0.002, 0.6432], ["O", 0.3389, 0.172, 0.644], ["Al", 0.1252, 0.6086, 0.7538], ["In", 0.096, 0.8747, 0.7728], ["O", 0.162, 0.25, 0.87], ["In", 0.0353, 0.0391, 0.8926], ["In", 0.8617, 0.2661, 0.728], ["O", 0.702, 0.604, 0.8064], ["O", 0.2056, 0.0655, 0.7487], ["O", 0.2891, 0.9495, 0.856], ["In", 0.8602, 0.6563, 0.7249], ["O", 0.4602, 0.0877, 0.7608], ["O", 0.4888, 0.7978, 0.6913], ["O", 0.6414, 0.1601, 0.8112], ["In", 0.4954, 0.5579, 0.7289], ["Al", 0.332, 0.2592, 0.8871], ["O", 0.9742, 0.3183, 0.6864], ["O", 0.7223, 0.3333, 0.7442], ["In", 0.1694, 0.6532, 0.9353], ["Al", 0.7357, 0.647, 0.8428], ["In", 0.7663, 0.1686, 0.8905], ["O", 0.1692, 0.5816, 0.7901], ["O", 0.844, 0.5152, 0.6917], ["Al", 0.8275, 0.2762, 0.825], ["O", 0.749, 0.5109, 0.909], ["Al", 0.8483, 0.4769, 0.9375], ["Al", 0.988, 0.1645, 0.6663], ["O", 0.9604, 0.1457, 0.9165], ["O", 0.4912, 0.4747, 0.9589], ["In", 0.3367, 0.0013, 0.6615], ["O", 0.5484, 0.9766, 0.863], ["O", 0.163, 0.8417, 0.6424], ["O", 0.7035, 0.193, 0.6927], ["O", 0.684, 0.3678, 0.96], ["In", 0.3921, 0.6924, 0.779], ["O", 0.1484, 0.3186, 0.6454], ["O", 0.6429, 0.8135, 0.6453], ["O", 0.356, 0.5089, 0.692], ["In", 0.5137, 0.8479, 0.9335], ["Al", 0.8283, 0.018, 0.9432], ["In", 0.3538, 0.8105, 0.8724], ["O", 0.8443, 0.0184, 0.6899], ["Al", 0.973, 0.819, 0.9468], ["In", 0.3235, 0.0166, 0.9355], ["O", 0.4957, 0.4965, 0.6453], ["Al", 0.3452, 0.8012, 0.7078], ["O", 0.8037, 0.9443, 0.7995], ["O", 0.4058, 0.2492, 0.8533], ["In", 0.0297, 0.0304, 0.7224], ["In", 0.0304, 0.5862, 0.827], ["In", 0.648, 0.9922, 0.6734], ["O", 0.8596, 0.6547, 0.9614], ["In", 0.6596, 0.9218, 0.8343], ["Al", 0.3445, 0.142, 0.7747], ["O", 0.9794, 0.1599, 0.7482], ["O", 0.9954, 0.4839, 0.9611], ["O", 0.183, 0.682, 0.6907], ["O", 0.6027, 0.5094, 0.8635], ["O", 0.9749, 0.8246, 0.6957], ["O", 0.655, 0.7481, 0.8527], ["Al", 0.4977, 0.5967, 0.8727], ["O", 0.9357, 0.8321, 0.9098], ["In", 0.7292, 0.7537, 0.7763]]}, "definitions": "The barrier for holes is the channel's valence edge less the insulator's, and that for electrons is the insulator's conduction edge less the channel's. By our own rule, the glass's valence edge passes over one filled level for every 20 anions, which in oxides usually puts it 0.2 to 0.7 eV under the highest, and with nitrogen can put it further. Its conduction edge passes over up to as many empty levels that are spread over fewer than ten atoms.", "run_times": ["r²SCAN and HSE06 on the channel's crystal (4 atoms): 11 s on 16 vCPUs (Intel Xeon).", "melt, quench and vibrations of the glass with PET-MAD, 6 runs (120 atoms): 2,015 to 5,563 s each on 4 vCPUs (AMD EPYC).", "r²SCAN relaxation of the glass in the DFT code, 6 runs (120 atoms): 135 to 402 s each on 16 vCPUs (Intel Xeon).", "levels of the glass in the DFT code, once with HSE06 and twice with dielectric-dependent PBE0, 6 runs (120 atoms): 400 to 632 s each on 16 vCPUs (Intel Xeon).", "melt and quench of the insulator on the channel with PET-MAD, 10 runs (302 atoms): 809 to 1,799 s each on 16 vCPUs (AMD EPYC, Intel Xeon).", "r²SCAN relaxation of the stack in the DFT code, 10 runs (392 atoms): 377 to 898 s each on 16 vCPUs (Intel Xeon)."]}